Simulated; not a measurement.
{"formula": "C5H5BrClN", "space_group": "Pca2_1", "property": "Bader charges", "method": {"name": "r²SCAN+rVV10, with Bader's analysis of the density", "program": "our DFT code", "known_error": "In our tests on over 100 crystals, our DFT code's and VASP's mean charges of an element differed by 0.01 e in the median, and by about 0.3 e at most, in perchlorates, where our DFT code's match a calculation with all the electrons."}, "notes": ["Sites are numbered by element in the order of the structure's list, and are given only where an element's atoms differ by 0.05 e or more.", "A Bader charge is not an oxidation state: in a salt it's usually smaller, and in an alloy it also counts how the atoms share the space.", "Our own script averages the atoms' charges, and gives any maximum of the density on a bond between two like atoms of a non-metal or metalloid to those atoms.", "The remaining notes are on the crystal's structure and ground state.", "In a crystal of molecules, the gap in r²SCAN+rVV10 was typically 35 to 45% narrower than by G₀W₀ in our tests."], "values": {"mean_charges_e": {"C": 0.21, "H": 0.21, "N": -1.37, "Br": 0.04, "Cl": -0.75}, "charges_of_unlike_sites_e": {"C1": 0.49, "C2": 0.03, "C3": 0.47, "C4": -0.02, "C5": 0.07, "H1": 0.14, "H2": 0.53, "H3": 0.14, "H4": 0.11, "H5": 0.13}, "mean_basin_volumes_Å3": {"C": 10.3, "H": 5.1, "N": 12.8, "Br": 33.2, "Cl": 35.9}}, "structure": {"cell": {"a": 14.057, "b": 4.343, "c": 10.404}, "sites": [["C", "4a", 0.0663, 0.147, 0], ["C", "4a", 0.1298, 0.9341, 0.0474], ["C", "4a", 0.1308, 0.1052, 0.7931], ["C", "4a", 0.1959, 0.8071, 0.9633], ["C", "4a", 0.1977, 0.8952, 0.835], ["H", "4a", 0.0134, 0.2625, 0.058], ["H", "4a", 0.012, 0.3753, 0.8439], ["H", "4a", 0.126, 0.8705, 0.1479], ["H", "4a", 0.2475, 0.6387, 0.9959], ["H", "4a", 0.2501, 0.7998, 0.7704], ["N", "4a", 0.0674, 0.2238, 0.8752], ["Br", "4a", 0.1233, 0.2335, 0.6207], ["Cl", "4a", 0.0996, 0.3763, 0.3242]], "relaxed_in": "r²SCAN+rVV10", "starting_structure": "a measured one from the Crystallography Open Database"}, "ground_state": {"method": "r²SCAN+rVV10", "program": "our DFT code", "energy_above_hull_meV_per_atom": 249, "magnetic_order": "none"}, "notes_on_the_results": {"notes": ["The remaining notes are on the crystal's structure and ground state.", "Its volume ends 5% smaller than in the measured structure from which it began. The calculation leaves out thermal and zero-point expansion.", "Another structure of this formula, a measured one (COD 1516648) in space group P2_1/m, made of separate Br and C₅H₅NCl groups, lies 20 meV per atom below the crystal."]}, "run_times": {"this_property": ["Our DFT code, r²SCAN+rVV10 single point with Bader charges (52 atoms, 72 k-points): 29 s on 16 vCPUs (AMD EPYC)."]}}